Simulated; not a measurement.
{"formula": "FeNbTe3", "space_group": "P2_1/m", "property": "altermagnetism and spin splitting", "method": {"name": "r²SCAN+rVV10", "program": "dft", "known_error": "Its classing of a given order agreed with a second analysis for all 137 antiferromagnets in our tests, so it is as sure as the calculated order and structure."}, "notes": ["These values belong to the calculated collinear order, which may well not be the real one, and another order would have others.", "In the calculated order, spins are opposed in all of the Fe–Fe pairs at 2.95 Å and in none at 3.69 Å. The real crystal's pattern can be another.", "The values leave out spin–orbit coupling.", "The remaining notes are on the crystal's structure and ground state.", "r²SCAN's large moments can open a gap in a chalcogenide or pnictide of Fe, Co or Ni that is really a metal, as FeSe is, though a real gap may also be over twice as wide.", "r²SCAN+rVV10 can choose the wrong magnetic order, or give one to a crystal that really has none."], "structure": {"cell": {"a": 7.615, "b": 3.689, "c": 10.475, "beta": 114.43}, "sites": [["Fe", "2e", 0.0354, 0.25, 0.4036], ["Nb", "2e", 0.9625, 0.25, 0.8028], ["Te", "2e", 0.2291, 0.25, 0.6777], ["Te", "2e", 0.3239, 0.25, 0.3401], ["Te", "2e", 0.7813, 0.25, 0.9977]], "relaxed_in": "r²SCAN+rVV10", "starting_structure": "a calculated one, made by putting other elements into a structure from the Materials Project or the Crystallography Open Database and relaxing it with the learned potential PET-OMat"}, "values": {"is_altermagnet": false, "largest_spin_moment_within_a_sphere_μB": 2.85}, "ground_state": {"method": "r²SCAN+rVV10", "program": "dft", "energy_above_hull_meV_per_atom": 6, "magnetic_order": "antiferromagnetic"}, "notes_on_the_results": {"notes": ["It isn't an altermagnet, since an inversion takes one spin's atoms to the other's, which makes the two spins' bands the same at every k-point. None of the orders that were searched is one."]}}